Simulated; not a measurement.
{"fragment": "P2", "formula": "P2", "face": "CsCl-type RuSi(110)", "about": "Part of a survey of atoms and small clusters of C, B, Si and P, some with N or O, which a precursor or co-reactant might leave in the thermal atomic layer deposition of RuSi on itself. The slab was cut from the crystal at rev-vdW-DF2's lattice (a = 2.931 Å), and is 6.3 Å thick, with its lowest 50% of atoms held and Ru and Si outermost. In rev-vdW-DF2 it had the lowest surface energy of 8 endings of 5 low-index faces that aren't polar, each in its smallest cell, at chemical potentials midway between those of the film's equilibria with its two neighbouring solids. In rev-vdW-DF2's tests of this slab with Cl, CO and an adatom, a finer k-mesh than the energies' moved an energy of adsorption by up to 0.03 eV (1.5%), a wider cell (where the site was the same) by 0.02 eV (1.1%), and more held layers by 0.04 eV (2.2%), where the percentages are of those energies' mean size. The film is taken to be this form of the crystal, though it may grow in another, or be amorphous.", "method": "Plane-wave PAW DFT. rev-vdW-DF2 made the structures and vibrations, from starts that learned potentials proposed, and r²SCAN+rVV10, optB88-vdW and RPBE are single points on those structures. optB88-vdW is close kin to rev-vdW-DF2, so their agreement shows little, and RPBE has no dispersion, so it binds large fragments too weakly. A star marks what is adsorbed. Each fragment is alone in its cell on a clean face, where a film that grows is crowded and rough. Energies are electronic, with no zero-point energy unless they say so. The slab is Ru32Si32, with its lowest 32 atoms held, in a cell of 0.97 nm² by 22.5 Å, with a dipole correction. Its k-mesh is 2×2 shifted for structures and 3×3 for energies, which are extrapolated from a Gaussian smearing of 0.2 eV. Each energy had a search for lower electronic states. rev-vdW-DF2's also tested for a magnet, and the other methods have spin only where it found one. Free molecules and solids were relaxed in rev-vdW-DF2 too, in cells and meshes of their own, and each method has one cutoff for them and the slab. Atoms count as bonded within 1.22 times the sum of their covalent radii plus 0.1 Å, and hollows of different stacking aren't told apart. Wavenumbers are with the slab held still, so by the reduced mass the stretch of a bond to one of its atoms is too low, by up to about half where that atom is much the lighter.", "search": "The learned potential PET-MAD relaxed 40 starts, which were made by docking it at random sites. It then tried 16 changes to the lowest. Another learned potential relaxed 48 more starts. DFT relaxed 3 of the proposed structures.", "known_errors": ["Against 9 binding energies of H, O and small molecules on Ru, Rh and Ir, derived from measurements, the mean absolute error was 0.33 eV (29% of the mean size) in rev-vdW-DF2, 0.49 (43%) in r²SCAN+rVV10, 0.33 (29%) in optB88-vdW and 0.29 (25%) in RPBE. In rev-vdW-DF2, all of them were too strong. RPBE's error is mostly that of NH₃ and two alkanes, which it binds too weakly or not at all. In rev-vdW-DF2, 7 differences between them of over 0.2 eV (0.61 on average) were 25% off, and 100% had the right sign. So rev-vdW-DF2 missed our pass mark (0.2 eV and 25%, with differences under 50% off and 85% right in sign). Trends between faces are barely tested. No measured case had a halogen, a precursor or a large ligand, or was on Mo or a compound.", "No measured case had B, Si, P, a bare cluster or a C–C scission, and the error in an energy of formation grows with each atom.", "A random 75 early fragments were searched again, about three times as hard and from another seed. In rev-vdW-DF2 that found a state over 0.1 eV lower (3% of a mean formation energy) in 6 of them, by at most 0.8 eV. The larger ones among them had had about 50 to 65 starts on PET-MAD, where later ones have 112."], "first_starts_that_became_something_else_on_PET-MAD": {"2 P*": 6}, "formation_energy_eV": {"reaction": "2 PH3(g) → P2* + 3 H2(g)", "rev-vdW-DF2": -1.71, "r²SCAN+rVV10": -1.67, "optB88-vdW": -1.5, "RPBE": -0.91, "range": "0.80 eV, 55% of their mean size (0.21 eV without RPBE)", "signs": "agree"}, "formation_energy_per_atom_eV": {"rev-vdW-DF2": -0.86, "r²SCAN+rVV10": -0.84, "optB88-vdW": -0.75, "RPBE": -0.46}, "in_rev-vdW-DF2": {"bonded": "P to 2 Ru and 1 Si (×2)", "bonds_to_the_slab_Å": {"P1–Si(s)": [2.3], "P1–Ru(s)": [2.45, 2.45], "P2–Si(s)": [2.3], "P2–Ru(s)": [2.45, 2.45]}, "own_bonds_Å": {"P1–P2": 2.45}, "bader_charge_e": -0.64, "bader_charges_e": {"P1": -0.32, "P2": -0.32}, "work_function_eV": {"clean": 5.14, "with_it": 5.16}, "d_band_centre_of_the_bonded_atoms_when_clean_eV": -1.33, "largest_move_of_a_slab_atom_Å": 0.25, "wavenumbers_cm-1": "174 180 227 241 313 321", "poses_and_their_eV_above_it_on_the_structures_mesh": [["P to 2 Ru and 1 Si (×2)", 0.0], ["P to 2 Ru and 1 Si (×2)", 0.44], ["P to 2 Ru and 2 Si; P to 2 Ru and 1 Si", 0.47]], "structure_Å": "P1 0.00 0.00 1.69; P2 -2.00 1.41 1.69; Si(s) -1.00 0.71 -0.25; Ru(s) -0.11 -1.69 -0.07; Ru(s) 1.55 0.67 -0.07; Ru(s) -1.89 3.10 -0.07; Ru(s) -3.55 0.75 -0.07"}, "run_times": ["a search for a fragment's poses with the learned potential PET-MAD (66 atoms): 101 s on 16 vCPUs (Intel Xeon).", "relaxations with a learned potential, and not DFT (66 atoms): 4 s on one shared H100.", "rev-vdW-DF2 relaxation of a slab, 4 runs (64 to 66 atoms): 22 to 126 s each on 16 vCPUs (AMD EPYC, Intel Xeon).", "rev-vdW-DF2 single point on a slab, with a search for lower electronic states, 3 runs (64 to 66 atoms): 13 to 384 s each on 16 vCPUs (AMD EPYC, Intel Xeon).", "r²SCAN+rVV10 single point on a slab, with a search for lower electronic states, 2 runs (64 to 66 atoms): 57 to 85 s each on 16 vCPUs (AMD EPYC).", "optB88-vdW single point on a slab, with a search for lower electronic states, 2 runs (64 to 66 atoms): 25 to 30 s each on 16 vCPUs (AMD EPYC).", "RPBE single point on a slab, with a search for lower electronic states, 2 runs (64 to 66 atoms): 15 to 18 s each on 16 vCPUs (AMD EPYC).", "rev-vdW-DF2 force constants of an adsorbate by finite differences in the DFT code (66 atoms): 106 s on 16 vCPUs (AMD EPYC)."]}